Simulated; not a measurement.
{"formula": "SrCa3Ti4O12", "space_group": "Pm", "property": "Bader charges", "method": {"name": "r²SCAN, with Bader's analysis of the density", "program": "our DFT code", "known_error": "In our tests on over 100 crystals, our DFT code's and VASP's mean charges of an element differed by 0.01 e in the median, and by about 0.3 e at most, in perchlorates, where our DFT code's match a calculation with all the electrons."}, "notes": ["A Bader charge is not an oxidation state: in a salt it's usually smaller, and in an alloy it also counts how the atoms share the space.", "Our own script averages the atoms' charges, and gives any maximum of the density on a bond between two like atoms of a non-metal or metalloid to those atoms.", "The remaining notes are on the crystal's structure and ground state.", "The gap in r²SCAN is typically 20 to 30% too narrow, by our tests."], "structure": {"cell": {"a": 5.421, "b": 7.679, "c": 5.462, "beta": 89.87}, "sites": [["Sr", "1a", -0.0031, 0, -0.0026], ["Ca", "1a", 0.4854, 0, 0.5129], ["Ca", "1b", 0.497, 0.5, 0.4457], ["Ca", "1b", 0.9851, 0.5, 0.9358], ["Ti", "2c", 0.4865, 0.252, 0.9775], ["Ti", "2c", 0.9892, 0.2535, 0.4719], ["O", "1a", 0.5466, 0, 0.9554], ["O", "1a", 0.926, 0, 0.4778], ["O", "1b", 0.0665, 0.5, 0.4864], ["O", "1b", 0.4225, 0.5, 0.0045], ["O", "2c", 0.2179, 0.2267, 0.7586], ["O", "2c", 0.2865, 0.2126, 0.267], ["O", "2c", 0.7154, 0.291, 0.6954], ["O", "2c", 0.7848, 0.2871, 0.1919]], "relaxed_in": "r²SCAN", "starting_structure": "a calculated one from the Materials Project"}, "values": {"mean_charges_e": {"Sr": 1.61, "Ca": 1.61, "Ti": 2.34, "O": -1.32}, "mean_basin_volumes_Å3": {"Sr": 14.8, "Ca": 11.5, "Ti": 6.7, "O": 12.6}}, "ground_state": {"method": "r²SCAN", "program": "our DFT code", "energy_above_hull_meV_per_atom": 11, "magnetic_order": "none"}, "run_times": {"this_property": ["Our DFT code, r²SCAN single point with Bader charges (20 atoms, 180 k-points): 16 s on 16 vCPUs (AMD EPYC)."]}}